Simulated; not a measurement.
{"formula": "Tl2AgI3", "space_group": "R-3", "property": "band gap under pressure", "method": {"name": "r²SCAN+rVV10, from cells of slightly less and more volume with the shape and atoms relaxed, at 0 K", "program": "dft", "known_error": "In our tests of r²SCAN on nine mostly stiff crystals without moments, the gap's dE/d ln V was on average 1.0 eV from the measured one and its dE/dP 7 meV per GPa, though a soft crystal's error per GPa can be many times that."}, "notes": ["The slopes leave out spin–orbit coupling, which can change them.", "The remaining notes are on the crystal's structure and ground state.", "r²SCAN+rVV10 puts Cu's and Ag's filled d levels too high, so such a compound's gap is typically 1 to 2 eV too narrow, and can close.", "With spin–orbit coupling a gap in r²SCAN+rVV10 is usually too narrow, so it needn't be nearer the real one than the gap without."], "caution": "Some of these results are doubtful; see the notes after them.", "values": {"gap_slope_with_pressure_meV_per_GPa": -49.6, "gap_slope_with_log_volume_eV": 1.1, "least_direct_gap_slope_with_log_volume_eV": 0.42, "hydrostatic_bulk_modulus_GPa": 22.2}, "structure": {"cell": {"a": 10.412, "c": 19.757}, "sites": [["Tl", "18f", 0.032, 0.4059, 0.076], ["Ag", "3a", 0, 0, 0], ["Ag", "6c", 0, 0, 0.1567], ["I", "3b", 0, 0, 0.5], ["I", "6c", 0, 0, 0.2973], ["I", "18f", 0.0032, 0.2478, 0.9104]], "relaxed_in": "r²SCAN+rVV10", "starting_structure": "a measured one from the Crystallography Open Database"}, "ground_state": {"method": "r²SCAN+rVV10", "program": "dft", "energy_above_hull_meV_per_atom": 0, "band_gap_eV": 2.61, "band_gap_with_spin_orbit_eV": 2.38, "magnetic_order": "none"}, "notes_on_the_results": {"notes": ["With 2% less and more volume (steps of 0.02 in ln V), and the shape and atoms relaxed, the pressure changes by +0.47 and −0.42 GPa, which is a bulk modulus of 22.2 GPa. Each 1% of volume changes a by 0.39% and c by 0.23%.", "The r²SCAN+rVV10 gap changes by −22 meV when squeezed and by +22 meV when stretched, so dE/d ln V is 1.10 eV and dE/dP is −49.6 meV per GPa.", "The least direct gap changes by −8 meV when squeezed and by +9 meV when stretched, so its dE/d ln V is 0.42 eV and its dE/dP is −18.7 meV per GPa.", "A slope of under 1 eV in the volume is within the method's error, so even its sign is unsure.", "The remaining notes are on the crystal's structure and ground state.", "The ground state's band edges weren't searched for again with spin–orbit coupling, so its gap with that may be too wide."]}, "run_times": {"this_property": ["r²SCAN+rVV10 relaxation in a fixed cell, 5 runs (18 atoms, 81 k-points): from 13 s (1 step) to 55 s (3 steps) on 16 vCPUs, summing to 2.3 min.", "r²SCAN+rVV10 single point with band energies, 3 runs (18 atoms, 3×3×3 k-mesh, bands at 33 k-points): 12 to 15 s each on 16 vCPUs (AMD EPYC), summing to 40 s.", "Together these used 47 vCPU-minutes."]}}